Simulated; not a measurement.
{"formula": "Sr2Cu2AsP", "space_group": "P-6m2", "property": "plasma frequency and Fermi velocity", "method": {"name": "r²SCAN", "program": "Our DFT code and BoltzTraP2 26.3.1", "known_error": "In our tests on 28 metals, its plasma frequencies missed the measured ones by 13% in the median and were mostly too high, most of all in the magnets Fe and FeSn, at 1.7 and 2.6 times the measured."}, "notes": ["BoltzTraP2 interpolated the bands from 312 irreducible k-points. The sums over the Fermi surface are at 300 K, without spin–orbit coupling. The plasma frequency is Drude's, unscreened. All electrons are taken to have one mean free path λ, which isn't calculated. Correlations that make electrons heavier are left out."], "caution": "Some of these results are doubtful; see the notes after them.", "values": {"plasma_frequency_eV": 0.43, "rms_fermi_velocity_1e5_m_per_s": 2.32, "resistivity_times_mean_free_path_1e-16_ohm_m2": 696, "lowest_plasma_frequency_eV": 0.21, "highest_plasma_frequency_eV": 0.51, "resistivity_times_mean_free_path_along_best_axis_1e-16_ohm_m2": 524, "resistivity_times_mean_free_path_along_worst_axis_1e-16_ohm_m2": null}, "structure": {"cell": {"a": 4.178, "c": 8.54}, "sites": [["Sr", "2g", 0, 0, 0.2462], ["Cu", "1c", "1/3", "2/3", 0], ["Cu", "1f", "2/3", "1/3", 0.5], ["As", "1d", "1/3", "2/3", 0.5], ["P", "1e", "2/3", "1/3", 0]], "relaxed_in": "r²SCAN", "starting_structure": "a calculated one from the Open Quantum Materials Database"}, "ground_state": {"method": "r²SCAN", "program": "our DFT code", "energy_above_hull_meV_per_atom": 7, "magnetic_order": "none"}, "repeats": [{"of": "a sum over the Fermi surface", "report": ["Where the record gives no value, any figure that this repeat has for it isn't a value either.", "Fermi surface at 300 K, on the structure that our DFT code relaxed, by BoltzTraP2 on VASP's bands in r²SCAN without spin–orbit coupling.", "The plasma frequency is 0.51 eV in the ab plane and 0.21 along c, with a root mean square of 0.43. The root-mean-square velocity is 2.31 × 10⁵ m/s. On its own k-mesh and at 300 K, this sum has 0.029 states per eV and atom at the Fermi level.", "With one mean free path for all electrons, the resistivity times that path is 523 × 10⁻¹⁶ Ω m² in the ab plane and 2000 along c, with a harmonic mean of 695. In a table or target, no product counts as more than 999. A larger product is only rough, and the k-mesh's noise can make it far too low.", "Each run chooses its own uniform k-mesh, which here has 5,324 points, so part of any difference from another run may be the mesh's."], "run_times": {"this_calculation": ["BoltzTraP2, band interpolation and Boltzmann transport, 3 runs (6 atoms, 4 bands): from 3 s (64 irreducible k-points) to 4 s (312 irreducible k-points) on 4 vCPUs (AMD EPYC), summing to 10 s."]}}], "notes_on_the_results": {"notes": ["The plasma frequency is 0.51 eV in the ab plane and 0.21 along c, with a root mean square of 0.43. On their own k-mesh, these sums have 0.029 states per eV and atom at the Fermi level.", "The resistivity times λ is 524 × 10⁻¹⁶ Ω m² in the ab plane and 2000 along c, with a harmonic mean of 696. A product of over 999 isn't given as a value, since it is only rough, and the k-mesh's noise can make it far too low.", "In this method it has few carriers, whose number rests on a slight overlap of the bands, so these figures are only rough.", "The remaining notes are on the crystal's structure and ground state.", "The ground state's bands, in r²SCAN, touch or overlap only slightly, and that functional can close a real gap."]}, "run_times": {"this_property": ["Our DFT code, r²SCAN single point with band energies, 2 runs (6 atoms, 500 k-points): 18 s (bands at 64 k-points) and 32 s (bands at 150 k-points) on 4 vCPUs (AMD EPYC).", "Our DFT code, r²SCAN single point with band energies, 3 runs (6 atoms, 500 k-points): from 13 s to 16 s (both of those: bands at 320 k-points) on 16 vCPUs (AMD EPYC), summing to 42 s.", "BoltzTraP2, band interpolation and Boltzmann transport, 3 runs (6 atoms, 4 bands): from 3 s (150 irreducible k-points) to 4 s (64 irreducible k-points) on 4 vCPUs (Intel Xeon), summing to 10 s.", "Together these used 15 vCPU-minutes."]}}